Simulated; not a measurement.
{"formula": "Ti2Ru3As2", "space_group": "R3m", "property": "lattice thermal conductivity", "of": {"temperature_K": 600}, "method": {"name": "the phonons' Boltzmann equation with three-phonon, four-phonon and isotope scattering, and wave-like tunnelling between branches, on forces from r²SCAN", "program": "The DFT code, phono3py 4.13 and FourPhonon 1.3, with our own scripts for the force constants", "known_error": "In our test of r²SCAN near 300 K on 44 crystals that are bonded in three dimensions, it lay typically 13% above single crystals' measured values and 50% above polycrystals', and one in ten was off by a factor of 2."}, "notes": ["The crystal is taken as perfectly ordered, and any mixing of its elements on one kind of site, as in a solid solution, would usually lower the conductivity, and greatly if their masses differ widely.", "The conductivity is a mean over directions, for the perfect lattice as it is at 0 K, whether or not that survives to this temperature.", "The force constants were fitted to the forces in 178 randomly displaced supercells, with Born charges found by perturbation theory with r²SCAN.", "The strongest bonds set the cubic forces' share, which says little of a loosely held atom.", "The carriers' medians are weighted by the heat that each mode carries, and that of the free path needn't be the product of the other two. These medians follow whichever modes still carry the heat, so more scattering can raise them.", "Branches are counted from the lowest at each wavevector.", "The phonons' mesh has 1,521 wavevectors, and a listed mode's share of the heat is that of all its equivalent wavevectors together. The modes nearest Γ also stand for the longer waves that the mesh misses, so their shares, and those of the lowest frequencies, depend on the mesh.", "Tunnelling between branches is in the conductivity, and is left out of the shares of the heat and of the medians.", "An element's sites are numbered in the order in which the structure lists them.", "Wavevectors q are in the reciprocal axes of the conventional cell."], "values": {"conductivity_W_per_m_K": 5.4, "conductivity_by_axis_W_per_m_K": {"a": 5.9, "b": 5.9, "c": 4.4}, "isotopically_pure_conductivity_W_per_m_K": 5.5, "conductivity_in_100_nm_grains_W_per_m_K": 4.3, "conductivity_by_axis_within_one_100_nm_grain_W_per_m_K": {"a": 4.8, "b": 4.8, "c": 3.4}, "frequency_below_which_heat_is_carried_in_100_nm_grains_cm-1": {"50%": 107, "90%": 194}, "percent_of_heat_by_the_lowest_three_branches_in_100_nm_grains": 68, "lattice_thermal_diffusivity_mm2_per_s": 2.0, "isochoric_heat_capacity_MJ_per_m3_K": 2.7, "heat_carriers": {"median_free_path_nm": 13, "median_speed_km_per_s": 2.9, "median_lifetime_ps": 4.2, "percent_of_heat_capacity_that_carries_half_the_heat": 2.4}, "frequency_below_which_heat_is_carried_cm-1": {"50%": 93, "90%": 185}, "percent_of_heat_by_frequency_cm-1": {"0 to 25": 5, "25 to 50": 15, "50 to 75": 18, "75 to 100": 16, "100 to 125": 17, "125 to 150": 11, "150 to 175": 5, "175 to 200": 5, "200 to 225": 5, "over 225": 2}, "percent_of_heat_by_branch": {"1": 23, "2": 23, "3": 28, "4": 5, "5": 6, "6": 2, "7 to 21": 15}, "modes_that_carry_the_most_heat": [{"branch": 3, "at": "q = (1/13, 0, 0)", "equivalent_wavevectors": 6, "frequency_cm-1": 44, "speed_km_per_s": 6.2, "lifetime_ps": 16, "percent_of_heat": 3.4}, {"branch": 3, "at": "q = (1/13, 0, 1/3)", "equivalent_wavevectors": 6, "frequency_cm-1": 53, "speed_km_per_s": 5.9, "lifetime_ps": 16, "percent_of_heat": 2.5}, {"branch": 3, "at": "q = (0, 1/13, 1/3)", "equivalent_wavevectors": 6, "frequency_cm-1": 53, "speed_km_per_s": 5.8, "lifetime_ps": 14, "percent_of_heat": 2.2}, {"branch": 2, "at": "q = (1/13, 0, 0)", "equivalent_wavevectors": 6, "frequency_cm-1": 24, "speed_km_per_s": 3.3, "lifetime_ps": 30, "percent_of_heat": 1.9}, {"branch": 3, "at": "q = (1/13, 1/13, 1/3)", "equivalent_wavevectors": 12, "frequency_cm-1": 80, "speed_km_per_s": 5.6, "lifetime_ps": 7.7, "percent_of_heat": 1.9}, {"branch": 1, "at": "q = (1/13, 0, 0)", "equivalent_wavevectors": 6, "frequency_cm-1": 21, "speed_km_per_s": 3.0, "lifetime_ps": 30, "percent_of_heat": 1.6}, {"branch": 3, "at": "q = (0, 0, 1/3)", "equivalent_wavevectors": 2, "frequency_cm-1": 33, "speed_km_per_s": 6.0, "lifetime_ps": 27, "percent_of_heat": 1.5}, {"branch": 3, "at": "q = (1/13, 1/13, 0)", "equivalent_wavevectors": 6, "frequency_cm-1": 75, "speed_km_per_s": 5.8, "lifetime_ps": 8.9, "percent_of_heat": 1.2}], "heat_capacity_weighted_anharmonic_linewidth_percent_of_frequency": 1.2, "cubic_forces_at_classical_thermal_displacements_percent_of_harmonic": 19, "four_phonon_percent_of_heat_carrying_phonons_scattering": 10, "tunnelling_percent_of_conductivity": 4}, "structure": {"cell": {"a": 4.211, "c": 20.565}, "sites": [["Ti", "3a", 0, 0, 0], ["Ti", "3a", 0, 0, 0.4889], ["Ru", "3a", 0, 0, 0.1227], ["Ru", "3a", 0, 0, 0.6173], ["Ru", "3a", 0, 0, 0.8719], ["As", "3a", 0, 0, 0.2523], ["As", "3a", 0, 0, 0.7403]], "relaxed_in": "r²SCAN", "starting_structure": "a calculated one from the Open Quantum Materials Database"}, "ground_state": {"method": "r²SCAN", "program": "dft", "energy_above_hull_meV_per_atom": 29, "magnetic_order": "none"}, "notes_on_the_results": {"notes": ["The conductivity would be 12% higher without four-phonon scattering, and unchanged in the relaxation-time approximation.", "Our own correction for the longest sound waves, which phono3py's mesh samples poorly, gives 8% of the conductivity.", "The grains' walls are taken to scatter every phonon. The conductivity in grains includes 0.20 W/(m K) of tunnelling, which was calculated again with the walls' scattering added to the modes' widths. The values by axis within one grain include tunnelling.", "Tunnelling isn't calculated again for the mean values without four-phonon scattering and with one isotope of each element, but is held at 0.19 W/(m K).", "By the fitted force constants, the lowest optical mode at Γ is 133 cm⁻¹, moving the atoms mostly perpendicular to c, with 56% of its kinetic energy on Ru (30% on Ru2 and 26% on Ru1), 33% on As (20% on As1 and 13% on As2) and 10% on Ti; and the lowest mode of the waves that double the cell, at q = (0, 0, 3/2), is 60 cm⁻¹, moving the atoms mostly perpendicular to c, with 69% of its kinetic energy on Ru (28% on Ru3 and 21% on Ru2), 19% on As (16% on As1) and 12% on Ti. A mode can be low because its atoms are heavy, so these shares needn't show which atom is held most loosely.", "A separate calculation of its harmonic spectrum, by frozen waves, found no imaginary mode at its own wavevectors.", "The remaining notes are on the crystal's structure and ground state.", "At its size, the gap in r²SCAN is typically 20 to 40% too narrow, by our tests, and can be under half the real one."]}, "run_times": {"this_property": ["Drawing of randomly displaced supercells: 2 s on 4 vCPUs (AMD EPYC).", "r²SCAN single point, 154 runs: from 10 s (21 atoms, 16 k-points) to 90 s (35 atoms, 12 k-points) on 4 vCPUs (AMD EPYC), summing to 73 min.", "r²SCAN single point, 28 runs: from 11 s (35 atoms, 18 k-points) to 30 s (35 atoms, 36 k-points) on 16 vCPUs (AMD EPYC), summing to 7.3 min.", "r²SCAN DFPT permittivity and Born charges with their ground state (7 atoms, 392 k-points, further k-points of its own for the field's response): 19 s on 16 vCPUs (AMD EPYC).", "phono3py and FourPhonon, phonon Boltzmann transport with three-phonon scattering and randomly sampled four-phonon processes, after a fit of force constants to given forces (7 atoms, 1,521 three-phonon q-points): 3.8 min on 16 vCPUs (AMD EPYC).", "Together these used 7.9 vCPU-hours."]}}